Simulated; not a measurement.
{"formula": "Ti6InC", "space_group": "R-3", "property": "electric field gradients and quadrupole couplings", "method": {"name": "r²SCAN", "program": "dft", "known_error": "In our tests on 74 crystals, none a known magnet or with a U, 83 quadrupole couplings lay typically 10% from the measured ones, but small ones can be far off, and in four salts with nearly degenerate d orbitals Fe's Mössbauer splittings were mostly 1.6 to 3 times too large."}, "notes": ["The gradients are for atoms at rest. Vzz is the tensor's principal value of largest size. A coupling is the size of eQVzz/h, for the isotope's tabulated quadrupole moment Q (Stone, IAEA, INDC(NDS)-0833, 2021).", "Spin–orbit coupling is left out, which can move the gradients at and beside In. In our tests it moved some heavy elements' by next to nothing, and Bi's in Bi₂Se₃ by over half.", "The gradients are those of the magnetic state, whose order, uneven filling of the orbitals or slight distortion can give a site a gradient or an asymmetry that the structure's symmetry forbids. Where it makes a site's atoms differ, the largest is given. An NQR line leaves out the hyperfine field of that order, which would split it."], "caution": "Some of these results are doubtful; see the notes after them.", "structure": {"cell": {"a": 7.947, "c": 7.174}, "sites": [["Ti", "18f", 0.0725, 0.2454, 0.6609], ["In", "3a", 0, 0, 0], ["C", "3b", 0, 0, 0.5]], "relaxed_in": "r²SCAN", "starting_structure": "a calculated one from the Alexandria database"}, "values": {"sites": {"Ti": {"Vzz_1e21_V_per_m2": -5.25, "asymmetry": 0.37, "isotope": "49Ti", "quadrupole_coupling_size_MHz": 31.4, "highest_NQR_line_MHz": 6.63}, "In": {"Vzz_1e21_V_per_m2": 2.9, "asymmetry": 0.0, "Vzz_axis": "along c", "isotope": "115In", "quadrupole_coupling_size_MHz": 54.2, "highest_NQR_line_MHz": 9.03}, "C": {"Vzz_1e21_V_per_m2": 0.23, "asymmetry": 0.0}}}, "ground_state": {"method": "r²SCAN", "program": "dft", "energy_above_hull_meV_per_atom": 80, "magnetic_order": "ferromagnetic", "kind_of_order_is_decided_in_this_method": false}, "notes_on_the_results": {"notes": ["By Löwdin's projections, In's p orbital along the axis of Vzz holds 0.99 electrons, and the two across it 1.04 each on average. These counts move charge from anions to cations, so they compare only between sites with like neighbours, and to about 0.03 electron. In our tests an imbalance of under 0.2 electron followed the gradient poorly.", "At Ti and C, a coarser mesh of k-points may change the gradient by up to a quarter, or by 0.04 × 10²¹ V/m² where it is small.", "The remaining notes are on the crystal's structure and ground state.", "The magnetic order is undecided, since the lowest states are too close to rank with confidence. DFT often gives a metal weak moments that the real one lacks, so this one's may not be real."]}, "run_times": {"this_property": ["r²SCAN single point with electric field gradients, 2 runs (8 atoms, spin-polarised): 45 s (1,408 k-points) and 2.9 min (16×16×16 k-mesh) on 16 vCPUs (AMD EPYC).", "r²SCAN single point (8 atoms, 800 k-points, spin-polarised): 38 s on 16 vCPUs (AMD EPYC).", "Together these used 68 vCPU-minutes."]}}